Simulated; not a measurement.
{"formula": "La4OS4Cl2", "space_group": "Cmc2_1", "property": "effective masses", "method": {"name": "r²SCAN without spin–orbit coupling or phonons, as the bare bands' conductivity masses, averaged over each edge's carriers at 300 K", "program": "The DFT code and BoltzTraP2 26.3.1", "known_error": "We have no test on bands as narrow as its holes', whose masses depend strongly on the functional, and whose real carriers often hop as small polarons, while in our tests the electrons' masses of 12 semiconductors were 8% off HSE06's."}, "notes": ["A carrier's mass is the harmonic mean over directions.", "The distance to the next band is the least at one k-point, among the states within 0.1 eV of the edge.", "Coordinates of k are in the reciprocal axes of the conventional cell.", "The remaining notes are on the crystal's structure and ground state.", "The gap in r²SCAN is typically 20 to 30% too narrow, by our tests."], "caution": "Some of these results are doubtful; see the notes after them.", "values": {"electron_mass_mₑ": 2.8, "electron_masses_by_direction_mₑ": {"along c": 1.4, "along a": 4.3, "along b": 6.0}, "electron_density_of_states_mass_mₑ": 2.5, "effective_density_of_conduction_states_at_300_K_per_cm3": 1e+20, "conduction_bottom_at": "zone-boundary point k = (0, 1, 0)", "distance_to_the_next_conduction_band_eV": 0.0, "hole_mass_mₑ": 3.5, "hole_masses_by_direction_mₑ": {"along c": 2.0, "along b": 4.4, "along a": 7.5}, "hole_density_of_states_mass_mₑ": 7.3, "effective_density_of_valence_states_at_300_K_per_cm3": 4.9e+20, "valence_top_at": "zone-boundary point k = (0.5, 0.5, 0)", "distance_to_the_next_valence_band_eV": 0.0}, "structure": {"cell": {"a": 9.271, "b": 16.351, "c": 7.045}, "sites": [["La", "4a", 0, 0.1808, 0], ["La", "4a", 0, 0.3054, 0.4494], ["La", "8b", 0.2083, 0.1001, 0.4682], ["O", "4a", 0, 0.1676, 0.3463], ["S", "4a", 0, 0.039, 0.7492], ["S", "4a", 0, 0.3675, 0.0711], ["S", "8b", 0.2073, 0.239, 0.7327], ["Cl", "8b", 0.201, 0.4338, 0.5716]], "relaxed_in": "r²SCAN", "starting_structure": "a calculated one from the Materials Project"}, "ground_state": {"method": "r²SCAN", "program": "dft", "energy_above_hull_meV_per_atom": 16, "magnetic_order": "none"}, "notes_on_the_results": {"notes": ["HSE06 puts the valence top at Γ, so the holes' masses may differ from these.", "With spin–orbit coupling the valence top is at Γ, so the holes' masses may differ from these."]}, "run_times": {"this_property": ["r²SCAN single point with band energies, 6 runs (22 atoms, 24 k-points): from 28 s (bands at 27 k-points) to 3.3 min (bands at 320 k-points) on 16 vCPUs (Intel Xeon), summing to 11 min.", "BoltzTraP2, band interpolation and Boltzmann transport (22 atoms, 18 bands, 449 irreducible k-points): 11 s on 4 vCPUs (AMD EPYC).", "Together these used 3.1 vCPU-hours."]}}